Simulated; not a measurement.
{"formula": "CrFe2B4", "space_group": "Immm", "property": "relaxed structure and formation energy", "method": {"name": "r²SCAN", "program": "dft", "known_error": "On magnetic metals in our tests, it missed measured formation enthalpies by 0.08 eV per atom and volumes by 2% on average. Its competing phases and elements may have used any of our builds. Put on one zero, their energies agreed within 0.13 meV per atom in nine of ten, but about one magnetic run in fifty ended in another state."}, "notes": ["A learned potential took the relaxation's first steps, and DFT finished it. No distortion of lower symmetry was looked for, except any that an order of spins or orbitals brings, so the crystal may be unstable against one.", "The hull is built from a list of measured and predicted phases of these elements, in the same method. Most of those were relaxed by a learned potential and then loosely by DFT, which in a few left the potential's cell as it was.", "In our tests the cohesive energies of 22 transition metals missed by 0.4 eV per atom on average, and a compound carries its elements' errors in proportion.", "The states at the Fermi level are averaged over about 0.1 eV.", "A label such as B1 counts that element's sites, in the structure's order.", "The formation energy is relative to antiferromagnetic bcc Cr, ferromagnetic bcc Fe and α-rhombohedral B.", "Our list of phases has no other structure of this formula, so none was compared.", "r²SCAN puts the magnetic metals Cr, Fe and Co too low in energy beside many of their compounds, so one that has been made can seem unstable, most of all where that element is among its competing phases. In our tests, the formation energies of CoSb, Co₂P, Zr₂Co, HfCo₂, FeGe, FeSi and Cr₃Si lay about 0.1 to 0.2 eV per atom above measured ones, but those of Pt's alloys with Cr or Fe (CrPt₃, FePt, FePt₃ and Fe₃Pt) lay about as far below.", "r²SCAN can give a metal moments that are too large, or that the real one lacks, and can choose the wrong order."], "structure": {"cell": {"a": 2.989, "b": 2.954, "c": 12.474}, "sites": [["Cr", "2a", 0, 0, 0], ["Fe", "4j", 0.5, 0, 0.3157], ["B", "4i", 0, 0, 0.4317], ["B", "4j", 0.5, 0, 0.1463]], "relaxed_in": "r²SCAN", "before_relaxation": {"source": "a calculated one, made by putting other elements into a structure from the Materials Project or the Crystallography Open Database and relaxing it with the learned potential PET-OMat", "space_group": "Immm", "cell": {"a": 2.919, "b": 2.953, "c": 12.542}, "sites": [["Cr", "2a", 0, 0, 0], ["Fe", "4j", 0.5, 0, 0.3162], ["B", "4i", 0, 0, 0.4311], ["B", "4j", 0.5, 0, 0.1465]]}}, "values": {"formation_energy_eV_per_atom": -0.292, "energy_above_hull_meV_per_atom": 10, "cohesive_energy_eV_per_atom": 5.66, "band_gap_eV": 0.0, "states_at_fermi_level_per_eV_per_atom": 0.29, "unenhanced_sommerfeld_coefficient_mJ_per_K2_per_mol_of_atoms": 0.68, "density_g_per_cm3": 6.24, "volume_Å3_per_atom": 7.87, "magnetic_order": "antiferromagnetic", "kind_of_order_is_decided_in_this_method": true, "net_moment_μB_per_formula_unit": 0.0, "dimensions_of_bonding": 3, "is_polar": false, "nearest_neighbours_Å": {"B–B": 1.7, "Fe–B": 2.08, "Cr–B": 2.27}, "neighbours": {"Cr": "12 B (8 at 2.27 and 4 at 2.36 Å), 4 Fe at 2.73 Å and 4 Cr (2 at 2.95 and 2 at 2.99 Å)", "Fe": "7 B (2 at 2.08, 1 at 2.11 and 4 at 2.15 Å), 4 Fe at 2.66 Å and 2 Cr at 2.73 Å", "B1": "3 B (1 at 1.70 and 2 at 1.77 Å), 2 Fe at 2.08 Å and 4 Cr at 2.27 Å", "B2": "2 B at 1.77 Å (113° apart), 5 Fe (1 at 2.11 and 4 at 2.15 Å) and 2 Cr at 2.36 Å"}, "lowest_mixture_of_other_formulas": [{"formula": "FeB", "space_group": "Cmcm", "share_of_atoms": 0.571, "formation_energy_eV_per_atom": -0.265, "structure_is_from": "the Materials Project"}, {"formula": "CrB2", "space_group": "P6/mmm", "share_of_atoms": 0.429, "formation_energy_eV_per_atom": -0.351, "structure_is_from": "the Materials Project"}], "energy_above_that_mixture_meV_per_atom": 10}, "notes_on_the_results": {"notes": ["The relaxed crystal is itself among the listed phases, one built by analogy.", "Its electrons could fill whole bands, but these overlap the next by at least 1.08 eV."]}, "run_times": {"relaxation_and_ground_state": ["The learned potential PET-OMat, first guess at the structure, which DFT may not use (7 atoms): 8 s on 4 vCPUs (AMD EPYC).", "r²SCAN single point, 12 runs (7 atoms): from 7 s (800 k-points, light settings) to 18 s (800 k-points, spin-polarised, light settings) on 4 vCPUs (AMD EPYC), summing to 2.5 min.", "r²SCAN single point, 20 runs (spin-polarised): from 5 s (7 atoms, 1,600 k-points) to 23 s (28 atoms, 400 k-points, light settings) on 16 vCPUs (AMD EPYC), summing to 3.1 min.", "r²SCAN relaxation, 4 runs (spin-polarised): from 11 s (7 atoms, 675 k-points, 8 steps) to 17 s (7 atoms, 675 k-points, 12 steps) on 16 vCPUs (AMD EPYC), summing to 56 s.", "r²SCAN relaxation (7 atoms, 675 k-points, 8 steps): 15 s on 4 vCPUs (AMD EPYC).", "r²SCAN single point with band energies (14 atoms, 792 k-points, bands at 360 k-points, spin-polarised): 22 s on 16 vCPUs (AMD EPYC).", "Together these used 81 vCPU-minutes."]}}